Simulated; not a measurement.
{"formula": "LaMgSn6", "space_group": "P4/mmm", "property": "Bader charges", "method": {"name": "r²SCAN, with Bader's analysis of the density", "program": "our DFT code", "known_error": "In our tests on over 100 crystals, our DFT code's and VASP's mean charges of an element differed by 0.01 e in the median, and by about 0.3 e at most, in perchlorates, where our DFT code's match a calculation with all the electrons."}, "notes": ["Sites are numbered by element in the order of the structure's list, and are given only where an element's atoms differ by 0.05 e or more.", "A Bader charge is not an oxidation state: in a salt it's usually smaller, and in an alloy it also counts how the atoms share the space.", "Our own script averages the atoms' charges, and gives any maximum of the density on a bond between two like atoms of a non-metal or metalloid to those atoms.", "Electrons between the atoms, as in an electride, count as an atom's unless the density has a maximum there.", "The values leave out spin–orbit coupling.", "The remaining notes are on the crystal's structure and ground state.", "r²SCAN puts grey tin, the reference for Sn, about 0.1 eV per atom too far below white tin, the metal (against the real difference in Mehl et al., arXiv:2010.07168). So a metal's formation energy can be about 0.1 eV too high for each Sn atom, as our fit to measured intermetallics also finds, with a wide scatter. That changes its energy above the hull only where elemental Sn is a competing phase."], "caution": "The crystal's structure or ground state is in some doubt; see the notes after the results.", "values": {"mean_charges_e": {"La": 1.33, "Mg": 1.51, "Sn": -0.47}, "charges_of_unlike_sites_e": {"Sn1": -0.54, "Sn2": -0.38, "Sn3": -0.48}, "mean_basin_volumes_Å3": {"La": 23.4, "Mg": 8.0, "Sn": 30.2}}, "structure": {"cell": {"a": 4.722, "c": 9.531}, "sites": [["La", "1a", 0, 0, 0], ["Mg", "1b", 0, 0, 0.5], ["Sn", "1c", 0.5, 0.5, 0], ["Sn", "1d", 0.5, 0.5, 0.5], ["Sn", "4i", 0, 0.5, 0.264]], "relaxed_in": "r²SCAN", "starting_structure": "a calculated one from the Alexandria database"}, "ground_state": {"method": "r²SCAN", "program": "our DFT code", "energy_above_hull_meV_per_atom": 112, "magnetic_order": "none"}, "notes_on_the_results": {"notes": ["The remaining notes are on the crystal's structure and ground state.", "Another structure of this formula, one from Alexandria in space group P4/mmm too but with its atoms arranged differently, lies 39 meV per atom below the crystal."]}, "run_times": {"this_property": ["Our DFT code, r²SCAN single point with Bader charges (8 atoms, 432 k-points): 37 s on 4 vCPUs (Intel Xeon)."]}}